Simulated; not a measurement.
{"material": "amorphous SiO₂/largely crystalline HfO₂ with an oxide layer of 50% La and 50% Lu", "family": "dipole layers between amorphous silica and largely crystalline hafnia", "design": {"dopant": "La", "codopant": "Lu", "share": 50}, "added_cations_1e14_per_cm2": {"La": 3.63, "Lu": 3.63}, "method": "Learned potentials made this structure. NEP89 quenched the two films, and PET-MAD relaxed them, and then, with every mass set to 25 u, melted the middle of the stack at 5000 K, held it at 3200 K for 4.5 ps, cooled it to 1400 K in 9 ps and then to 100 K, and relaxed it. r²SCAN at 500 eV (PAW, Γ point, dipole correction) then relaxed it for up to 12 steps, towards 0.12 eV/Å. Atoms tagged 0 stayed where the potentials put them, and those tagged 2 moved as one body. The undoped stacks' and crystalline oxides' values were calculated beforehand in the DFT code, with the same PAW files. A threshold shift is the vacuum step of a blank, which is the same stack with a layer of HfO₂, less this stack's.", "check_against_measurements": "This method missed its check: for six elements, differences between mean shifts were 0.32 V off, where 0.25 was allowed and predicting no change gives 0.44. That supports a large change's direction, and not its size. The other quantities are unchecked. No measured shift was compared for Lu.", "limits": "There is no silicon channel, gate metal or fixed charge, and the layer was put at the interface by hand. The potentials have no explicit long-range electrostatics. PET-MAD's energies favour large dipoles more than r²SCAN's do, so it probably exaggerates differences between layers. The slab's free faces can set its gap. The melt's height is fixed by an assumed volume for each oxide, which the added thickness mostly repeats.", "note": "This is one small glass. Its step scatters from glass to glass by 0.6 to 1.2 V, depending on the layer, so only the mean of many is a prediction. A state's shares are as the DFT code divides it among the atoms, and another division would give other shares.", "zero_of_the_shifts": "The blank only adds HfO₂ to HfO₂, which should shift nothing, yet its vacuum step lies 0.26 ± 0.05 V from that of the stack with no layer, for an unknown cause. So the zero of these shifts is unsure by about that much, and those from the blank were mostly more negative than the measured ones.", "threshold_shift_of_all_cells_V": {"mean": -0.413, "standard_error": 0.068, "cells": 128, "mean_from_the_stack_with_no_layer": -0.148}, "r2SCAN": {"vacuum_step_hafnia_less_silica_eV": -1.784, "slab_gap_eV": 4.005, "highest_filled_state_shares": {"O": 0.92, "Si": 0.0, "Hf": 0.03, "La": 0.02, "Lu": 0.04}, "lowest_empty_state_shares": {"O": 0.4, "Si": 0.0, "Hf": 0.6, "La": 0.0, "Lu": 0.0}, "threshold_shift_V": 0.445, "largest_force_left_eV_per_angstrom": 0.076, "dopants": {"La": {"effective_coordination_number": 6.19, "oxygen_bond_angstrom": 2.452, "share_of_its_oxygens_on_Si": 0.23, "share_of_its_oxygens_on_Hf": 0.77}, "Lu": {"effective_coordination_number": 5.09, "oxygen_bond_angstrom": 2.189, "share_of_its_oxygens_on_Si": 0.47, "share_of_its_oxygens_on_Hf": 0.53}}, "Si_O_Si_bridges": 42, "oxygens_on_one_Si": 12, "O_O_bonds": 0}, "structure_from_the_learned_potentials": {"cell_angstrom": [10.5, 10.5, 30.0], "elements": "O Si O O O O Si O O O Si O O O Si O O Si O Si O Si O O O Si O Si Si O Si Si O O O O Si O O O O O Si O O O O O Si Si Si Si O O O O O O O O Si O O Si Si Si O O Si O Si O Hf O O O Hf Hf Hf O O O Hf Hf O O O Hf Hf O O Hf O O O O Hf O O Hf Hf Hf O O O O O O Hf O Hf O O O O O Hf O Hf Hf O Hf O Hf O O O O O O Hf O Hf O O O O O Hf Hf O O O O O O O O La Lu La O O Lu Lu O La O Lu O O O La O", "tags": "10101111011001011011101010001011110111000010000100101010010000010110110022222221112212211212111112211222112221112121212121212121221122121211121111111111111111111111", "positions_angstrom": [[7.18, 0.123, 14.284], [9.276, 6.598, 9.117], [1.142, 10.009, 10.056], [2.996, 5.014, 5.4], [7.064, 1.212, 11.628], [1.521, 7.518, 12.702], [8.964, 3.135, 14.697], [0.629, 0.272, 12.484], [1.563, 6.036, 7.131], [9.394, 5.629, 10.482], [10.461, 10.06, 11.155], [9.256, 2.443, 7.685], [2.486, 1.594, 9.125], [9.995, 8.607, 14.102], [8.118, 1.306, 7.574], [9.902, 8.593, 11.542], [4.545, 4.863, 12.764], [5.619, 5.34, 8.671], [3.073, 0.488, 11.534], [2.589, 0.238, 10.006], [8.585, 2.445, 16.08], [3.418, 9.474, 7.654], [2.112, 2.466, 12.889], [8.483, 7.932, 8.599], [8.982, 9.264, 16.445], [4.455, 5.193, 6.103], [5.246, 6.572, 5.741], [1.819, 4.564, 6.468], [10.338, 9.263, 15.516], [4.248, 5.209, 7.761], [2.125, 0.803, 12.811], [10.092, 4.088, 10.397], [0.062, 3.275, 14.356], [8.864, 3.0, 10.46], [0.328, 7.123, 9.064], [8.419, 4.704, 14.634], [10.455, 7.718, 12.812], [0.476, 4.032, 11.745], [0.644, 3.569, 8.972], [4.739, 2.2, 7.817], [10.146, 8.079, 6.69], [4.772, 8.794, 7.079], [8.154, 5.878, 13.486], [6.522, 4.073, 8.152], [7.016, 1.912, 6.54], [3.622, 9.763, 9.257], [6.17, 6.789, 8.199], [7.138, 5.445, 12.316], [5.922, 2.996, 7.061], [5.887, 7.631, 6.826], [8.102, 1.531, 10.43], [8.675, 8.676, 7.173], [0.776, 8.157, 16.294], [8.685, 10.321, 7.222], [9.279, 0.428, 10.536], [0.257, 4.085, 6.365], [2.465, 3.141, 6.989], [9.65, 6.31, 13.012], [2.119, 8.528, 7.508], [7.323, 1.287, 8.988], [10.026, 3.853, 7.818], [3.101, 0.407, 6.921], [5.366, 3.873, 5.801], [5.585, 5.778, 11.899], [0.922, 7.451, 7.57], [7.02, 1.402, 13.272], [5.1, 7.243, 12.42], [9.201, 5.213, 8.218], [1.092, 3.752, 13.207], [5.459, 5.419, 10.286], [3.167, 1.871, 7.669], [7.318, 8.254, 6.336], [9.716, 2.421, 23.07], [8.361, 9.425, 24.531], [3.11, 5.921, 24.54], [8.36, 5.92, 24.532], [9.728, 5.92, 23.063], [7.059, 4.168, 24.169], [9.728, 9.422, 23.062], [7.019, 6.071, 20.268], [6.848, 6.983, 17.004], [6.825, 2.391, 20.868], [1.814, 7.671, 24.17], [7.065, 7.672, 24.162], [1.415, 3.976, 19.323], [8.302, 0.685, 22.58], [5.911, 2.423, 24.598], [10.474, 2.49, 18.915], [2.98, 7.685, 20.402], [3.052, 4.163, 22.589], [1.274, 1.219, 19.767], [1.806, 0.673, 24.177], [6.676, 3.902, 18.809], [4.314, 9.406, 20.897], [1.062, 2.251, 17.242], [0.491, 5.445, 17.279], [5.406, 9.692, 18.727], [0.658, 2.421, 24.6], [5.581, 4.169, 22.785], [2.189, 0.969, 16.109], [2.992, 4.359, 20.533], [4.476, 5.921, 23.068], [0.332, 4.169, 22.787], [5.92, 5.926, 24.59], [0.412, 0.247, 15.53], [4.192, 8.025, 18.606], [3.065, 7.673, 22.586], [5.58, 0.675, 22.786], [4.464, 2.422, 23.077], [9.405, 2.353, 20.828], [2.921, 0.509, 20.55], [4.263, 5.931, 20.814], [5.922, 9.42, 24.592], [6.72, 0.975, 18.724], [5.591, 7.673, 22.774], [3.712, 7.886, 15.111], [7.059, 0.674, 24.169], [3.982, 3.878, 18.788], [4.476, 9.423, 23.07], [8.219, 7.644, 20.472], [3.102, 2.424, 24.558], [0.312, 5.838, 19.273], [8.303, 4.162, 22.581], [8.095, 0.715, 20.39], [0.669, 5.925, 24.594], [9.36, 9.51, 20.875], [3.11, 9.424, 24.542], [3.989, 2.459, 20.969], [0.332, 0.676, 22.786], [3.051, 0.685, 22.591], [7.963, 4.226, 20.421], [1.751, 6.009, 20.763], [1.807, 4.168, 24.176], [8.352, 2.423, 24.549], [9.344, 4.246, 18.972], [0.343, 7.672, 22.777], [9.481, 5.894, 20.972], [8.316, 7.673, 22.576], [5.438, 2.453, 19.392], [2.738, 7.814, 16.899], [6.996, 9.198, 19.887], [0.668, 9.418, 24.593], [4.184, 0.797, 18.975], [1.688, 7.444, 18.75], [8.335, 2.36, 13.442], [9.436, 7.421, 18.86], [3.287, 2.728, 15.868], [5.983, 9.82, 16.848], [6.003, 8.607, 14.822], [2.265, 4.163, 17.154], [8.938, 6.605, 16.49], [7.597, 7.076, 14.386], [9.231, 0.829, 18.63], [3.227, 6.659, 13.431], [3.962, 3.164, 13.9], [3.435, 5.922, 16.936], [0.324, 9.483, 18.77], [1.792, 9.31, 20.561], [7.822, 0.579, 16.725], [5.658, 2.133, 13.649], [2.825, 0.448, 14.203], [2.605, 9.907, 17.239], [5.466, 5.87, 18.322], [2.129, 4.787, 13.866]]}, "structure_after_r2SCAN": {"cell_angstrom": [10.5, 10.5, 30.0], "elements": "O Si O O O O Si O O O Si O O O Si O O Si O Si O Si O O O Si O Si Si O Si Si O O O O Si O O O O O Si O O O O O Si Si Si Si O O O O O O O O Si O O Si Si Si O O Si O Si O Hf O O O Hf Hf Hf O O O Hf Hf O O O Hf Hf O O Hf O O O O Hf O O Hf Hf Hf O O O O O O Hf O Hf O O O O O Hf O Hf Hf O Hf O Hf O O O O O O Hf O Hf O O O O O Hf Hf O O O O O O O O La Lu La O O Lu Lu O La O Lu O O O La O", "tags": "10101111011001011011101010001011110111000010000100101010010000010110110022222221112212211212111112211222112221112121212121212121221122121211121111111111111111111111", "positions_angstrom": [[7.236, 0.257, 14.297], [9.276, 6.598, 9.117], [1.153, 9.99, 10.0], [2.996, 5.014, 5.4], [7.113, 1.192, 11.62], [1.491, 7.596, 12.652], [8.908, 3.28, 14.659], [0.579, 0.296, 12.398], [1.563, 6.036, 7.131], [9.361, 5.643, 10.474], [10.449, 10.063, 11.062], [9.256, 2.443, 7.685], [2.486, 1.594, 9.125], [9.909, 8.736, 13.94], [8.118, 1.306, 7.574], [9.871, 8.594, 11.416], [4.554, 4.906, 12.757], [5.619, 5.34, 8.671], [3.048, 0.52, 11.518], [2.586, 0.237, 9.992], [8.523, 2.609, 16.048], [3.418, 9.474, 7.654], [2.029, 2.497, 12.859], [8.483, 7.932, 8.599], [8.883, 9.379, 16.301], [4.455, 5.193, 6.103], [5.246, 6.572, 5.741], [1.819, 4.564, 6.468], [10.228, 9.395, 15.355], [4.248, 5.209, 7.761], [2.058, 0.836, 12.76], [10.072, 4.109, 10.376], [0.006, 3.4, 14.324], [8.854, 3.016, 10.46], [0.328, 7.123, 9.064], [8.344, 4.838, 14.58], [10.421, 7.779, 12.724], [0.468, 4.099, 11.71], [0.644, 3.569, 8.972], [4.739, 2.2, 7.817], [10.146, 8.079, 6.69], [4.772, 8.794, 7.079], [8.136, 5.977, 13.386], [6.522, 4.073, 8.152], [7.016, 1.912, 6.54], [3.622, 9.763, 9.257], [6.17, 6.789, 8.199], [7.13, 5.506, 12.229], [5.922, 2.996, 7.061], [5.887, 7.631, 6.826], [8.117, 1.542, 10.406], [8.675, 8.676, 7.173], [0.672, 8.293, 16.12], [8.685, 10.321, 7.222], [9.302, 0.451, 10.421], [0.257, 4.085, 6.365], [2.465, 3.141, 6.989], [9.658, 6.356, 12.96], [2.119, 8.528, 7.508], [7.323, 1.287, 8.988], [10.026, 3.853, 7.818], [3.101, 0.407, 6.921], [5.366, 3.873, 5.801], [5.565, 5.82, 11.862], [0.922, 7.451, 7.57], [7.03, 1.478, 13.236], [5.062, 7.286, 12.35], [9.201, 5.213, 8.218], [1.053, 3.816, 13.174], [5.415, 5.414, 10.271], [3.167, 1.871, 7.669], [7.318, 8.254, 6.336], [9.557, 2.6, 22.854], [8.202, 9.603, 24.315], [2.951, 6.099, 24.324], [8.202, 6.099, 24.316], [9.57, 6.098, 22.847], [6.9, 4.347, 23.953], [9.57, 9.601, 22.846], [6.885, 6.258, 20.026], [6.661, 7.15, 16.726], [6.666, 2.569, 20.676], [1.655, 7.849, 23.954], [6.907, 7.85, 23.946], [1.256, 4.138, 19.136], [8.143, 0.863, 22.364], [5.752, 2.602, 24.382], [10.304, 2.666, 18.68], [2.84, 7.855, 20.196], [2.894, 4.342, 22.373], [1.112, 1.401, 19.561], [1.647, 0.851, 23.961], [6.536, 4.066, 18.604], [4.171, 9.591, 20.679], [0.932, 2.407, 17.05], [0.37, 5.605, 17.091], [5.254, 9.866, 18.557], [0.5, 2.6, 24.384], [5.422, 4.347, 22.569], [2.082, 1.089, 16.01], [2.849, 4.532, 20.322], [4.318, 6.1, 22.852], [0.174, 4.347, 22.571], [5.762, 6.105, 24.374], [0.296, 0.382, 15.4], [4.066, 8.174, 18.41], [2.906, 7.852, 22.37], [5.421, 0.854, 22.57], [4.305, 2.601, 22.861], [9.247, 2.545, 20.607], [2.755, 0.694, 20.332], [4.122, 6.099, 20.6], [5.763, 9.598, 24.376], [6.568, 1.14, 18.545], [5.432, 7.851, 22.558], [3.644, 8.037, 14.982], [6.9, 0.852, 23.953], [3.828, 4.048, 18.576], [4.317, 9.601, 22.854], [8.077, 7.824, 20.263], [2.943, 2.602, 24.342], [0.185, 6.0, 19.09], [8.144, 4.341, 22.365], [7.948, 0.888, 20.186], [0.51, 6.103, 24.378], [9.215, 9.686, 20.676], [2.951, 9.603, 24.326], [3.84, 2.636, 20.761], [0.174, 0.854, 22.57], [2.892, 0.863, 22.375], [7.817, 4.404, 20.202], [1.61, 6.173, 20.581], [1.649, 4.347, 23.96], [8.194, 2.602, 24.333], [9.191, 4.435, 18.753], [0.184, 7.85, 22.561], [9.335, 6.065, 20.766], [8.157, 7.852, 22.36], [5.294, 2.625, 19.193], [2.619, 7.96, 16.731], [6.854, 9.375, 19.705], [0.509, 9.597, 24.377], [4.03, 0.98, 18.768], [1.557, 7.594, 18.57], [8.278, 2.518, 13.398], [9.3, 7.584, 18.664], [3.244, 2.793, 15.777], [5.84, 9.965, 16.691], [5.939, 8.688, 14.72], [2.149, 4.3, 16.952], [8.84, 6.762, 16.339], [7.589, 7.227, 14.201], [9.086, 0.983, 18.438], [3.194, 6.716, 13.369], [3.93, 3.182, 13.812], [3.297, 6.066, 16.735], [0.18, 9.644, 18.578], [1.659, 9.482, 20.366], [7.704, 0.695, 16.547], [5.624, 2.144, 13.569], [2.747, 0.481, 14.155], [2.438, 10.04, 17.157], [5.322, 6.028, 18.106], [2.109, 4.835, 13.825]]}, "run_times": ["melt and quench of 2 cells with the learned potential PET-MAD, 64 runs (164 atoms): 2,017 to 5,329 s each on 4 vCPUs (AMD EPYC, Intel Xeon).", "r²SCAN relaxation, 128 runs (164 atoms): 129 to 757 s each on 16 vCPUs (AMD EPYC, Intel Xeon).", "HSE06 single point, 4 runs (164 atoms): 446 to 732 s each on 16 vCPUs (AMD EPYC, Intel Xeon)."]}